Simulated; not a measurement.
{"formula": "C16H7CuN9", "space_group": "P-1", "property": "orbital make-up of the electronic states", "method": {"name": "r²SCAN+rVV10, with Löwdin's projections of the states", "program": "our DFT code", "known_error": "In our tests on 61 crystals, our DFT code and VASP agreed within 0.05 eV on a centre and 1 point on a share nine times in ten, but another choice of orbitals often changes a share by 10 to 60% of itself, and typically moves a centre by 0.1 eV, or by 0.3 for an early metal's d and 0.7 for a metal's p."}, "notes": ["Our DFT code projects the states on free atoms' orbitals, made orthogonal by Löwdin's method, and our own script averages over energy, so counts and shares are approximate.", "A shell's centre is the mean energy of the middle 80% of its filled states, over all its element's atoms, and its marks are the means around their 10% and 90% points. Its count includes its share of the bonds, so a formally empty shell has one too.", "Energies are from the valence-band top, and states are counted down to −12 eV. A shell may have gaps between its marks, so its centre is a mean and needn't be a level. Weight in a distant band can pull a mark far out, and the centre too.", "The shares of the highest filled and the lowest empty state are means over any states that are degenerate with them. Those within 0.3 eV can differ, since a flatter band nearby can outweigh that state.", "The rest of the states lies in shells that aren't named, such as most elements' outer s, or in no orbital, as between the atoms. Most metals' empty p shells aren't projected on, so their neighbours' counts and shares take in part of that weight.", "The remaining notes are on the crystal's structure and ground state.", "Without a U, the gap in r²SCAN+rVV10 of a compound with moments on an open d shell can be several times too narrow.", "r²SCAN+rVV10 can choose the wrong magnetic order, or give one to a crystal that really has none."], "caution": "Some of these results are doubtful; see the notes after them.", "structure": {"cell": {"a": 7.355, "b": 10.702, "c": 11.292, "alpha": 116.51, "beta": 87.98, "gamma": 108.43}, "sites": [["Cu", "2i", 0.0677, 0.1561, 0.2631], ["C", "2i", 0.1245, 0.1843, 0.8789], ["C", "2i", 0.1186, 0.4079, 0.881], ["C", "2i", 0.1572, 0.4842, 0.3725], ["C", "2i", 0.183, 0.3376, 0.9418], ["C", "2i", 0.2147, 0.0408, 0.4394], ["C", "2i", 0.239, 0.6318, 0.4661], ["C", "2i", 0.229, 0.815, 0.903], ["C", "2i", 0.2523, 0.4065, 0.5145], ["C", "2i", 0.2547, 0.2751, 0.52], ["C", "2i", 0.3156, 0.4218, 0.0576], ["C", "2i", 0.3303, 0.6655, 0.5873], ["C", "2i", 0.3139, 0.1118, 0.5652], ["C", "2i", 0.3357, 0.5514, 0.6133], ["C", "2i", 0.39, 0.8188, 0.967], ["C", "2i", 0.3852, 0.8136, 0.0892], ["C", "2i", 0.4403, 0.1662, 0.0924], ["N", "2i", 0.0775, 0.0558, 0.8206], ["N", "2i", 0.0663, 0.464, 0.8281], ["N", "2i", 0.1001, 0.811, 0.8435], ["N", "2i", 0.1649, 0.3745, 0.3961], ["N", "2i", 0.1791, 0.1439, 0.4129], ["N", "2i", 0.3021, 0.1536, 0.1452], ["N", "2i", 0.3362, 0.2588, 0.6145], ["N", "2i", 0.384, 0.8109, 0.1909], ["N", "2i", 0.4274, 0.4927, 0.1527], ["H", "2i", 0.0838, 0.454, 0.2775], ["H", "2i", 0.1711, 0.9253, 0.3676], ["H", "2i", 0.2316, 0.717, 0.4412], ["H", "2i", 0.3709, 0.0728, 0.6235], ["H", "2i", 0.3985, 0.7801, 0.6608], ["H", "2i", 0.4048, 0.5721, 0.7064], ["H", "2i", 0.4146, 0.344, 0.7038]], "relaxed_in": "r²SCAN+rVV10", "starting_structure": "a measured one from the Crystallography Open Database"}, "values": {"filled_shells": {"Cu 3d": {"electrons_per_atom": 9.2, "centre_eV": -2.91, "lower_mark_eV": -5.7, "upper_mark_eV": -1.4}, "C 2p": {"electrons_per_atom": 2.6, "centre_eV": -5.65, "lower_mark_eV": -10.3, "upper_mark_eV": -1.8}, "N 2p": {"electrons_per_atom": 3.6, "centre_eV": -4.47, "lower_mark_eV": -8.3, "upper_mark_eV": -1.7}, "H 1s": {"electrons_per_atom": 0.6, "centre_eV": -6.95, "lower_mark_eV": -10.8, "upper_mark_eV": -4.2}}, "shares_within_0.3_eV_of_the_valence_band_top_percent": {"N 2p": 53, "C 2p": 41, "Cu 3d": 4, "the rest": 2}, "shares_within_0.3_eV_of_the_conduction_band_bottom_percent": {"Cu 3d": 58, "N 2p": 22, "C 2p": 5, "H 1s": 1, "the rest": 14}, "shares_of_the_highest_filled_state_percent": {"N 2p": 51, "C 2p": 43, "Cu 3d": 4, "the rest": 2}, "shares_of_the_lowest_empty_state_percent": {"Cu 3d": 59, "N 2p": 22, "C 2p": 4, "H 1s": 1, "the rest": 14}, "other_spins_edge_below_the_valence_band_top_eV": 0.02, "other_spins_edge_above_the_conduction_band_bottom_eV": 1.24, "top_and_bottom_have_opposite_spins": false}, "ground_state": {"method": "r²SCAN+rVV10", "program": "our DFT code", "energy_above_hull_meV_per_atom": 340, "magnetic_order": "ferromagnetic", "kind_of_order_is_decided_in_this_method": false}, "notes_on_the_results": {"notes": ["What a shell has below the lowest energy that is counted, as in the 2s bands of N, O and F, is left out, so its count can be short. That limit may run through a band here, so the marks and centres of C 2p and H 1s may depend on it.", "The remaining notes are on the crystal's structure and ground state.", "Its volume ends 7% smaller than in the measured structure from which it began. The calculation leaves out thermal and zero-point expansion.", "The magnetic order is undecided, since the lowest states are too close to rank with confidence."]}, "run_times": {"this_property": ["Our DFT code, r²SCAN+rVV10 single point with density of states (66 atoms, 36 k-points, 288-point k-mesh for the density of states, spin-polarised): 6.7 min on 16 vCPUs (AMD EPYC)."]}}